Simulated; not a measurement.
{"formula": "Ge2TeSe", "space_group": "Pmc2_1", "property": "Seebeck coefficient against doping and temperature", "of": {"carriers": "holes"}, "method": {"name": "Boltzmann equation at a constant relaxation time, on r²SCAN's bands with spin–orbit coupling and without rVV10", "program": "The DFT code and BoltzTraP2 26.3.1", "known_error": "In our tests on 18 doped crystals with gaps under 1 eV in r²SCAN, it missed 76 measured coefficients by 24 μV/K in the median, and nine in ten by under 100. Our checks add no k-points between the lines that a note describes, so a value can occasionally be off by several times what they show, above all where many bands cross near an edge, as in a supercell."}, "notes": ["Each mass is that of one parabolic band with as many holes and the same conductivity or Seebeck coefficient. Those are of the holes alone, and count the undoped crystal's own among them.", "The values without an axis are for grains of all orientations side by side.", "While one sign of carrier conducts, the coefficient depends on how the relaxation time changes with energy, and not on its length. The second set of values has scattering in proportion to the density of states, which in doped crystals missed measurements by more, nearly always falling short, and sometimes had the wrong sign.", "The highest power factor is sought among the dopings of 10¹⁷ to 10²¹ per cm³ that give the coefficient the carriers' own sign, and leave the Fermi level within 0.5 eV of the gap.", "Doping only moves the Fermi level in the static crystal's bands, which is crude at 10²¹ per cm³. Phonon drag and polarons are left out, and whether the crystal can be so doped or so heated isn't calculated."], "caution": "Some of these results are doubtful; see the notes after them.", "structure": {"cell": {"a": 4.072, "b": 4.213, "c": 11.829}, "sites": [["Ge", "2a", 0, 0.0604, 0], ["Ge", "2b", 0.5, 0.4622, 0.2355], ["Te", "2a", 0, 0.0589, 0.7636], ["Se", "2b", 0.5, 0.4644, 0.0196]], "relaxed_in": "r²SCAN+rVV10", "starting_structure": "a calculated one from the Alexandria database"}, "values": {"net_doping_per_cm3": [1e+18, 1e+19, 1e+20, 1e+21], "seebeck_coefficient_microvolt_per_K": {"300 K": [476, 297, 143, 46], "600 K": [123, 327, 229, 85], "900 K": [67, 132, 259, 116]}, "seebeck_coefficient_with_scattering_by_density_of_states_microvolt_per_K": {"300 K": [296, 133, 68, 20], "600 K": [-11, 173, 130, 39], "900 K": [-40, 2, 147, 62]}, "seebeck_coefficient_by_axis_microvolt_per_K": {"a": {"300 K": [506, 318, 146, 44], "600 K": [145, 337, 229, 81], "900 K": [93, 154, 259, 110]}, "b": {"300 K": [468, 293, 149, 49], "600 K": [125, 333, 238, 93], "900 K": [70, 136, 270, 127]}, "c": {"300 K": [414, 241, 108, 39], "600 K": [29, 261, 192, 68], "900 K": [-50, 14, 212, 100]}}, "conductivity_over_relaxation_time_1e18_per_ohm_m_s": {"300 K": [0.14, 1.4, 12, 95], "600 K": [0.81, 1.4, 11, 90], "900 K": [3.7, 3.9, 11, 83]}, "conductivity_over_relaxation_time_by_axis_1e18_per_ohm_m_s": {"a": {"300 K": [0.2, 2.0, 19, 150], "600 K": [1.2, 2.2, 18, 140], "900 K": [5.5, 5.9, 16, 130]}, "b": {"300 K": [0.16, 1.5, 13, 110], "600 K": [0.91, 1.6, 13, 110], "900 K": [4.4, 4.6, 13, 110]}, "c": {"300 K": [0.073, 0.64, 4.0, 21], "600 K": [0.3, 0.47, 3.2, 19], "900 K": [1.3, 1.3, 2.7, 17]}}, "undoped_seebeck_coefficient_microvolt_per_K": {"300 K": 113, "600 K": 73, "900 K": 60}, "undoped_seebeck_coefficient_with_scattering_by_density_of_states_microvolt_per_K": {"300 K": 51, "600 K": -45, "900 K": -44}, "undoped_seebeck_coefficient_by_axis_microvolt_per_K": {"a": {"300 K": 126, "600 K": 96, "900 K": 86}, "b": {"300 K": 82, "600 K": 75, "900 K": 62}, "c": {"300 K": 158, "600 K": -20, "900 K": -57}}, "undoped_conductivity_over_relaxation_time_1e18_per_ohm_m_s": {"300 K": 0.018, "600 K": 0.79, "900 K": 3.7}, "undoped_conductivity_over_relaxation_time_by_axis_1e18_per_ohm_m_s": {"a": {"300 K": 0.024, "600 K": 1.2, "900 K": 5.5}, "b": {"300 K": 0.021, "600 K": 0.89, "900 K": 4.3}, "c": {"300 K": 0.0082, "600 K": 0.3, "900 K": 1.3}}, "undoped_carriers_of_each_sign_per_cm3": {"300 K": 7e+16, "600 K": 3.7e+18, "900 K": 2e+19}, "fermi_level_below_the_valence_band_top_eV": {"300 K": [-0.05, 0.01, 0.09, 0.28], "600 K": [-0.12, -0.07, 0.05, 0.27], "900 K": [-0.14, -0.12, -0.01, 0.24]}, "conductivity_mass_in_electron_masses": {"300 K": [0.2, 0.21, 0.23, 0.3], "600 K": [0.24, 0.24, 0.25, 0.31], "900 K": [0.28, 0.28, 0.28, 0.34]}, "seebeck_mass_in_electron_masses": {"300 K": [0.91, 1.0, 1.2, 1.5], "600 K": [1.3, 1.3, 1.3, 1.5], "900 K": [1.4, 1.4, 1.4, 1.4]}, "highest_power_factor_over_relaxation_time_1e10_W_per_m_K2_s": {"300 K": 26, "600 K": 74, "900 K": 120}, "doping_at_that_power_factor_per_cm3": {"300 K": 2e+20, "600 K": 4e+20, "900 K": 6e+20}, "seebeck_coefficient_at_that_power_factor_microvolt_per_K": {"300 K": 113, "600 K": 134, "900 K": 151}, "gap_of_these_bands_eV": 0.24}, "ground_state": {"method": "r²SCAN+rVV10", "program": "dft", "energy_above_hull_meV_per_atom": 66, "magnetic_order": "none"}, "notes_on_the_results": {"notes": ["The undoped crystal's own electrons and holes change the coefficient by 10 μV/K or more up to 10¹⁹ per cm³ at 600 K and up to 10²⁰ at 900 K, and the second set's often at heavier doping and lower temperature too. Those values hang on the gap, and on giving electrons and holes the same relaxation time. r²SCAN usually makes a gap too narrow. HSE06 gives these bands a gap of 0.36 eV.", "The bands have a gap of 0.24 eV, against a gap of 0.33 eV without spin–orbit coupling.", "Within 0.3 eV of their top, the valence bands have maxima at a point near k = (0.43, 0, 0) (2 valleys, in one spin–orbit branch), at a point near k = (0, 0.42, 0) (2 valleys, in one spin–orbit branch, 0.01 eV lower) and at a point near k = (0, 0.45, 0.31) (4 valleys, in one spin–orbit branch, 0.04 eV lower). Here k is in the reciprocal axes of the conventional cell. Valleys with a barrier of under 15 meV between them count as one. Where the coupling parts the spins, a valley that is named for a point may lie beside it. Where two bands cross, the interpolation can make the crossing look like a valley.", "The sums count the calculated bands' states within 1.2 eV of the band edges, with BoltzTraP2's limit on the Fermi function's argument (fd._FD_XMAX) set to 60. For the second set, our script finds the mean squared velocity at each energy in bins of 0.005 meV, on up to eight randomly shifted k-meshes.", "BoltzTraP2 interpolated the bands from 2,067 k-points that symmetry leaves distinct, and misses further points near the edges by about 1 meV. The crystal's lattice planes lie up to 11.8 Å apart, so each k-point near a band edge was put on a line of 16 across the zone, at right angles to those planes. As a check, the sums were repeated with lines of half as many, and with a Fourier series that is smoother from one line to the next, and on a coarser mesh of the interpolated bands, each time with other random shifts. That changes the given tables of Seebeck coefficients and conductivities by 5% or less, with a coefficient's size taken as at least 86 μV/K and at most 500.", "The undoped values hang on the gap, and the coefficient above all on the assumption that electrons and holes have the same relaxation time. At 600 and 900 K the two sets disagree even in its sign, so the bands alone don't settle it. At 300 K they hold only for a perfect crystal, since a real one's defects can outnumber so few carriers.", "The remaining notes are on the crystal's structure and ground state.", "In r²SCAN+rVV10, a gap as narrow as this crystal's is often half the real one, or less."]}, "run_times": {"this_property": ["r²SCAN single point, 2 runs (8 atoms): 8 s (50 k-points) and 15 s (196 k-points) on 4 vCPUs (Intel Xeon).", "r²SCAN single point with band energies (8 atoms, 120 k-points, bands at 145 k-points): 14 s on 16 vCPUs (AMD EPYC).", "r²SCAN single point with band energies, 4 runs (8 atoms, 120 k-points): from 12 s (bands at 25 k-points) to 17 s (bands at 52 k-points) on 4 vCPUs (Intel Xeon), summing to 57 s.", "r²SCAN+SOC single point with band energies, 4 runs (8 atoms, 100 k-points): from 21 s (bands at 48 k-points) to 83 s (bands at 256 k-points) on 16 vCPUs (AMD EPYC), summing to 3.7 min.", "r²SCAN+SOC single point with band energies, 6 runs (8 atoms, 100 k-points): from 4.4 min (bands at 230 k-points) to 12 min (bands at 229 k-points) on 4 vCPUs (Intel Xeon), summing to 46 min.", "BoltzTraP2, band interpolation and Boltzmann transport, 4 runs (8 atoms, 20 bands): from 47 s (1,413 irreducible k-points) to 92 s (2,067 irreducible k-points) on 4 vCPUs (AMD EPYC), summing to 4.4 min.", "BoltzTraP2, band interpolation and search for valleys (8 atoms, 20 bands, 697 irreducible k-points): 20 s on 4 vCPUs (AMD EPYC).", "Together these used 4.6 vCPU-hours."]}}